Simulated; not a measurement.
{"formula": "Y3Zn4Ga2", "space_group": "C2/m", "property": "Bader charges", "method": {"name": "r²SCAN, with Bader's analysis of the density", "program": "our DFT code", "known_error": "In our tests on over 100 crystals, our DFT code's and VASP's mean charges of an element differed by 0.01 e in the median, and by about 0.3 e at most, in perchlorates, where our DFT code's match a calculation with all the electrons."}, "notes": ["A Bader charge is not an oxidation state: in a salt it's usually smaller, and in an alloy it also counts how the atoms share the space.", "Our own script averages the atoms' charges, and gives any maximum of the density on a bond between two like atoms of a non-metal or metalloid to those atoms.", "Electrons between the atoms, as in an electride, count as an atom's unless the density has a maximum there."], "values": {"mean_charges_e": {"Y": 1.63, "Zn": -0.7, "Ga": -1.04}, "mean_basin_volumes_Å3": {"Y": 16.4, "Zn": 20.7, "Ga": 24.2}}, "structure": {"cell": {"a": 10.51, "b": 4.361, "c": 8.405, "beta": 110.43}, "sites": [["Y", "2a", 0, 0, 0], ["Y", "4i", 0.3317, 0, 0.332], ["Zn", "4i", 0.0556, 0, 0.3912], ["Zn", "4i", 0.2803, 0, 0.9492], ["Ga", "4i", 0.3911, 0, 0.7247]], "relaxed_in": "r²SCAN", "starting_structure": "a calculated one from the Alexandria database"}, "ground_state": {"method": "r²SCAN", "program": "our DFT code", "energy_above_hull_meV_per_atom": 19, "magnetic_order": "none"}, "run_times": {"this_property": ["Our DFT code, r²SCAN single point with Bader charges (9 atoms, 576 k-points): 15 s on 16 vCPUs (AMD EPYC)."]}}